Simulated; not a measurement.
{"formula": "NdNiGa2", "space_group": "Cmmm", "property": "plasma frequency and Fermi velocity", "method": {"name": "r²SCAN", "program": "Our DFT code and BoltzTraP2 26.3.1", "known_error": "In our tests on 28 metals, its plasma frequencies missed the measured ones by 13% in the median and were mostly too high, most of all in the magnets Fe and FeSn, at 1.7 and 2.6 times the measured."}, "notes": ["BoltzTraP2 interpolated the bands from 600 irreducible k-points. The sums over the Fermi surface are at 300 K, without spin–orbit coupling. The plasma frequency is Drude's, unscreened. All electrons are taken to have one mean free path λ, which isn't calculated. Correlations that make electrons heavier are left out.", "The remaining notes are on the crystal's structure and ground state.", "Nd is calculated as trivalent, with its 4f electrons held in the core, so their moment and levels are left out. Its PAW file is pslibrary's, regenerated with an added f projector that was set by agreement with VASP."], "caution": "The crystal's structure or ground state is in some doubt; see the notes after the results.", "structure": {"cell": {"a": 4.175, "b": 17.401, "c": 4.158}, "sites": [["Nd", "4i", 0, 0.358, 0], ["Ni", "4j", 0, 0.0724, 0.5], ["Ga", "2a", 0, 0, 0], ["Ga", "2c", 0.5, 0, 0.5], ["Ga", "4j", 0, 0.2092, 0.5]], "relaxed_in": "r²SCAN", "starting_structure": "a measured one from the Crystallography Open Database"}, "values": {"plasma_frequency_eV": 4.44, "rms_fermi_velocity_1e5_m_per_s": 5.04, "resistivity_times_mean_free_path_1e-16_ohm_m2": 13.0, "lowest_plasma_frequency_eV": 2.25, "highest_plasma_frequency_eV": 5.34, "resistivity_times_mean_free_path_along_best_axis_1e-16_ohm_m2": 8.77, "resistivity_times_mean_free_path_along_worst_axis_1e-16_ohm_m2": 45.6}, "ground_state": {"method": "r²SCAN", "program": "our DFT code", "energy_above_hull_meV_per_atom": 0, "magnetic_order_without_4f_moments": "none"}, "notes_on_the_results": {"notes": ["The plasma frequency is 5.34 eV along c, 5.04 along a and 2.25 along b, with a root mean square of 4.44. On their own k-mesh, these sums have 0.56 states per eV and atom at the Fermi level.", "The resistivity times λ is 8.77 × 10⁻¹⁶ Ω m² along c, 10.6 along a and 45.6 along b, with a harmonic mean of 13.0.", "The remaining notes are on the crystal's structure and ground state.", "Learned potentials relaxed some other structures of this formula and put them higher, and DFT didn't calculate them, so one may still be lower."]}, "run_times": {"this_property": ["Our DFT code, r²SCAN single point with band energies (8 atoms, 320 k-points, bands at 102 k-points): 19 s on 4 vCPUs (AMD EPYC).", "Our DFT code, r²SCAN single point with band energies, 4 runs (8 atoms, 320 k-points): from 10 s (bands at 238 k-points) to 19 s (bands at 600 k-points) on 16 vCPUs (AMD EPYC), summing to 51 s.", "BoltzTraP2, band interpolation and Boltzmann transport, 3 runs (8 atoms, 8 bands): from 6 s (102 irreducible k-points) to 7 s (600 irreducible k-points) on 4 vCPUs (AMD EPYC), summing to 19 s.", "Together these used 16 vCPU-minutes."]}}